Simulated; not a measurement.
{"formula": "NaTl2F7", "space_group": "R-3m", "property": "refractive index and optical absorption", "method": {"name": "r²SCAN by independent particles, moved to HSE06's gap, without excitons, local fields, phonons or spin–orbit coupling", "program": "dft", "known_error": "In our tests on 54 crystals with direct gaps over 1.2 eV, it missed the refractive index measured below the gap by 3% on average, while Abbe numbers were about a quarter too high, and absorption near the edge was often only half the measured."}, "notes": ["If p, d or f levels of Tl form a band edge, spin–orbit coupling mixes them, which can brighten a weak or forbidden transition, though not one that parity forbids, and can shrink the spread between polarisations.", "The onsets share the error of HSE06's gap. In our tests on 150 semiconductors to which it gave 1 to 4 eV, HSE06 missed the measured gap by 0.3 eV on average, and was up to about 1 eV too narrow in ionic ones.", "The remaining notes are on the crystal's structure and ground state.", "The gap of a halide in r²SCAN is typically 25 to 35% too narrow, by our tests."], "values": {"refractive_index_at_long_wavelengths": 1.64, "electronic_permittivity": 2.7, "refractive_index_at_589_nm": 1.67, "refractive_index_at_589_nm_by_polarisation": {"across c": 1.65, "along c": 1.72}, "birefringence_at_long_wavelengths": 0.065, "birefringence_at_589_nm": 0.068, "abbe_number": 29, "onset_of_direct_absorption_at_1_per_μm_eV": 4.15, "onset_above_band_gap_eV": 0.55, "onset_of_direct_absorption_at_10_per_μm_eV": 4.75, "direct_absorption_at_589_nm_per_μm": 0, "efficiency_of_an_ideal_solar_cell_0.5_μm_thick_by_direct_absorption_percent": 0.0}, "structure": {"cell": {"a": 3.924, "c": 30.933}, "sites": [["Na", "3a", 0, 0, 0], ["Tl", "6c", 0, 0, 0.4309], ["F", "3b", 0, 0, 0.5], ["F", "6c", 0, 0, 0.0781], ["F", "6c", 0, 0, 0.2185], ["F", "6c", 0, 0, 0.363]], "relaxed_in": "r²SCAN", "starting_structure": "a calculated one from the Alexandria database"}, "ground_state": {"method": "r²SCAN", "program": "dft", "energy_above_hull_meV_per_atom": 28, "magnetic_order": "none"}, "notes_on_the_results": {"notes": ["Every transition is moved up by 1.34 eV, which makes the least direct gap 4.12 eV, as in HSE06. The band gap in HSE06 is 3.60 eV, and without phonons nothing is absorbed between the two.", "The transition across r²SCAN's least direct gap, at Γ, is weak: its Kane energy 2|p|²/m is 0.96 eV, as a mean over polarisations (1.4 across c and 0.00 along c). That is summed over the 2 transitions within about 0.03 eV of the lowest. The first transition at that point whose mean Kane energy is 1 eV or more lies 0.47 eV higher.", "Some polarisation reaches 1 per μm at 4.13 eV, and at 4.46 eV all of them do, a spread of 0.32 eV. By axis, it is first reached at 4.13 eV across c and 4.46 eV along c.", "Up to 11 eV, the mean ε₂, smoothed by 0.1 eV, has peaks of 2.1 at 6.5 eV, 1.9 at 7.4 eV, 2.2 at 9.0 eV and 0.69 at 10.0 eV."]}, "run_times": {"this_property": ["HSE06 single point with band energies (10 atoms, 100 k-points, bands at 4 k-points): 14 s on 16 vCPUs (AMD EPYC).", "r²SCAN single point with independent-particle optics (10 atoms, 144 k-points, 73 bands, k·p interpolation between the k-points): 21 s on 4 vCPUs (Intel Xeon).", "r²SCAN single point with independent-particle optics (10 atoms, 144 k-points, 1 k-point for the optics, 17 empty bands): 9 s on 4 vCPUs (Intel Xeon).", "Together these used 5.7 vCPU-minutes."]}}